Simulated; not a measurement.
{"what": "The passage of one Co atom through monolayer 1H-WSe₂ with no defect, at 2% biaxial tension.", "series": ["Metals through monolayer 1H-WSe₂ with no defect, at 2% biaxial tension (the metal changes)", "Co through monolayer 1H-WSe₂ with no defect, under biaxial tension (the strain changes)"], "method": "Plane-wave PAW DFT in our DFT code, with a smooth cutoff about 510 eV, Gaussian smearing of 0.01 eV, a dipole correction and a search for lower electronic states at each minimum and top. Structures, and every value that names no other method, are from r²SCAN+rVV10 on Γ alone, at its own lattice constant. The values of HSE06+rVV10, rev-vdW-DF2, RPBE are single points at those structures, and not their own minima or saddles. HSE06's rVV10 has our DFT code's own fitted damping. RPBE has no dispersion. Each value under energies includes the change that r²SCAN+rVV10 gave on a Γ-centred 3×3 k-mesh. The periodic cell is neutral, with one guest, and the sheet free-standing, with no substrate, metal film or field. Energies are static, with no zero-point or thermal terms, and with collinear spin and no spin–orbit coupling.", "search": "The learned potential PET-MAD-S 1.6 proposed the structures: it dropped the atom on up to ten spots of each face (or of one, where they're alike) and put it at 16 random places in the sheet, all within 2.5 Å of the cell's middle, and relaxed 12 ways through, of which 1 had its minima relaxed in DFT. The minima and tops given here were then relaxed in r²SCAN+rVV10, with every atom free and the cell fixed, the tops by a climbing elastic band. The atom was also dropped on any of the usual sites that those lacked in r²SCAN+rVV10 itself. The path is the lowest over all those hops, which may be joined through copies by symmetry. Hops that looked far lower than the highest weren't climbed. No path was tried on which the atom stays behind in place of one of the sheet's, so a lower route may exist.", "lab_check": "The barriers are unchecked, as we found no measured one for a metal's passage through a known opening. Against related measurements, mostly on supported sheets or bulk crystals, r²SCAN+rVV10 missed two of our marks. Taking a top under the free atom's energy plus 0.3 eV as passable, it gave 4 of 5 reported outcomes (3 of them inferred with DFT's help), but not the only one that was blocked, Au at bilayer silica. For K on graphene it gave a binding 46% (0.46 eV) stronger, and a height just over 7% lower, than those on graphite, against marks of 25% and 7%. It met our marks on 6 bond lengths in graphene's holes (1.2% off on average; 4 are EXAFS fits of N-doped carbon powders) and on adatoms' sites and magnetism (5 of 6 right, but not Co's site).", "known_errors": "The search can miss a lower path or minimum. A second one, with other random starts and twice the effort, moved 5 of 58 random cases' barriers by over 0.1 eV: one down by 0.4 eV (53%), and four up by 8 to 14%. Another learned potential led DFT to a barrier over 0.1 eV lower in 2 of 27 (by 4 to 5%), and to such a deeper minimum in 1 of 28 (by 7% of its binding). Cells about twice as large moved 10 barriers by 0.05 eV on average (1.5% of their mean, but 45% of the smallest), and their binding energies by up to 7%, though the cases that depend most on the k-mesh weren't among them. In 4 cases VASP, on the same structures, differed by up to 0.02 eV in the barrier (at most 8%) and up to 0.13 eV in the binding energy (29% of that one).", "definitions": "A minimum counts if the guest has pulled none of the sheet's atoms from its place, or else only where no other was found. A landing is the lowest such one that an atom dropped from that side relaxed into, which can lie within the sheet, or at which the proposed paths stopped at over 2.2 Å from the middle on that side, if the way from there has the same top. A barrier is the path's top over that landing, so it leaves out the energy to get away again afterwards. The binding energy is the free atom's and the empty sheet's, less that of the deepest minimum that counts, which needn't lie on the path. A height is over the sheet's middle plane, as that lies about the atom. The solid metal is hcp Co.", "empty_sheet": {"cell": "W27Se54", "unstrained_lattice_constant_A": 3.299, "faces_are_alike": true, "widest_straight_channel_radius_to_the_nuclei_A": 1.94, "cell_moment_muB": {"r²SCAN+rVV10": 0.0, "HSE06+rVV10": 0.0, "rev-vdW-DF2": 0.0, "RPBE": 0.0}, "highest_filled_and_lowest_empty_level_from_the_upper_vacuum_eV": {"r²SCAN+rVV10": [-5.44, -3.98], "HSE06+rVV10": [-5.65, -3.86]}}, "free_atom_moment_muB": {"r²SCAN+rVV10": 3.0, "HSE06+rVV10": 3.0, "rev-vdW-DF2": 3.0, "RPBE": 3.0}, "outcome": "A trap lies on the path, out of which the atom has to climb about 1.0 eV in r²SCAN+rVV10, more than the barrier from above.", "energies": {"barrier_from_above_eV": {"r²SCAN+rVV10": 0.66, "HSE06+rVV10": 0.83, "rev-vdW-DF2": 0.55, "RPBE": 0.68}, "binding_energy_eV": {"r²SCAN+rVV10": 2.14, "HSE06+rVV10": 1.17, "rev-vdW-DF2": 2.5, "RPBE": 1.46}, "top_over_the_free_atom_eV": {"r²SCAN+rVV10": -1.17, "HSE06+rVV10": -0.08, "rev-vdW-DF2": -1.61, "RPBE": -0.73}, "top_over_the_deepest_minimum_eV": {"r²SCAN+rVV10": 0.97, "HSE06+rVV10": 1.1, "rev-vdW-DF2": 0.89, "RPBE": 0.73}, "deepest_minimum_over_the_solid_metal_eV": {"r²SCAN+rVV10": 2.75}, "top_over_the_solid_metal_eV": {"r²SCAN+rVV10": 3.73}}, "agreement": {"barrier_from_above": "The 4 functionals span 0.28 eV (42% of r²SCAN+rVV10's value), and agree on the sign.", "binding_energy": "The 4 functionals span 1.33 eV (62% of r²SCAN+rVV10's value), and agree on the sign.", "top_over_the_free_atom": "The 4 functionals span 1.53 eV (131% of r²SCAN+rVV10's value), and agree on the sign."}, "landing_from_above": {"height_A": 2.53, "nearest_neighbours_A": {"Se": [2.23, 2.23, 2.27], "W": [2.54]}, "guest_hirshfeld_moment_muB": 1.21, "guest_bader_charge_e": 0.35, "largest_move_of_a_sheet_atom_A": 0.16, "cell_moment_muB": {"r²SCAN+rVV10": 1.0, "HSE06+rVV10": 1.0, "rev-vdW-DF2": 1.0, "RPBE": 1.0}, "highest_filled_and_lowest_empty_level_from_the_upper_vacuum_eV": {"r²SCAN+rVV10": [-4.48, -3.85], "HSE06+rVV10": [-4.45, -3.73]}}, "deepest_minimum": {"height_A": 0.65, "nearest_neighbours_A": {"W": [2.32, 2.32, 2.32], "Se": [2.33, 2.33, 2.33]}, "guest_hirshfeld_moment_muB": 0.91, "guest_bader_charge_e": 0.09, "largest_move_of_a_sheet_atom_A": 0.3, "cell_moment_muB": {"r²SCAN+rVV10": 1.0, "HSE06+rVV10": 1.0, "rev-vdW-DF2": 1.0, "RPBE": 1.0}, "highest_filled_and_lowest_empty_level_from_the_upper_vacuum_eV": {"r²SCAN+rVV10": [-5.28, -4.47], "HSE06+rVV10": [-5.48, -3.91]}}, "top_of_the_path": {"height_A": 1.7, "nearest_neighbours_A": {"W": [2.14], "Se": [2.2, 2.2]}, "guest_hirshfeld_moment_muB": 1.09, "guest_bader_charge_e": 0.19, "sheet_bonds_opened": ["Se–W from 2.54 to 3.30 Å", "Se–W from 2.54 to 3.30 Å"], "largest_move_of_a_sheet_atom_A": 0.6, "cell_moment_muB": {"r²SCAN+rVV10": 1.0, "HSE06+rVV10": 1.0, "rev-vdW-DF2": 1.0, "RPBE": 1.0}, "highest_filled_and_lowest_empty_level_from_the_upper_vacuum_eV": {"r²SCAN+rVV10": [-5.17, -3.97], "HSE06+rVV10": [-5.45, -3.78]}, "energy_of_bending_the_sheet_alone_eV": 2.97}, "path": {"about": "From above to below, in r²SCAN+rVV10, without the finer mesh. Energies count from the landing from above, and the images' include the smearing's entropy.", "steps": [{"minimum_eV": 0.0, "height_A": 2.53, "nearest_neighbours_A": {"Se": [2.23, 2.23, 2.27], "W": [2.54]}}, {"hop": "climbed", "top_eV": 0.62, "images_height_A": [2.53, 2.18, 1.7, 1.29, 1.03, 0.65], "images_eV": [0.0, 0.48, 0.62, 0.07, -0.25, -0.33], "images_cell_moment_muB": [1.0, 1.0, 1.0, 1.0, 1.0, 1.0]}, {"minimum_eV": -0.33, "height_A": 0.65, "nearest_neighbours_A": {"W": [2.32, 2.32, 2.32], "Se": [2.33, 2.33, 2.33]}}, {"hop": "climbed", "top_eV": 0.17, "images_height_A": [0.65, 0.46, -0.0, -0.46, -0.65], "images_eV": [-0.33, -0.25, 0.17, -0.25, -0.33], "images_cell_moment_muB": [1.0, 1.0, 1.0, 1.0, 1.0]}, {"minimum_eV": -0.33, "height_A": -0.65, "nearest_neighbours_A": {"W": [2.32, 2.32, 2.32], "Se": [2.33, 2.33, 2.33]}}, {"hop": "a copy of another by symmetry", "top_eV": 0.62, "images_height_A": [-0.65, -1.03, -1.29, -1.7, -2.18, -2.53], "images_eV": [-0.33, -0.25, 0.07, 0.62, 0.48, 0.0], "images_cell_moment_muB": [1.0, 1.0, 1.0, 1.0, 1.0, 1.0]}, {"minimum_eV": 0.0, "height_A": -2.53, "nearest_neighbours_A": {"Se": [2.23, 2.23, 2.27], "W": [2.54]}}]}, "structures": {"about": "Cartesian positions in Å, from r²SCAN+rVV10, of the guest and of 24 of the sheet's atoms about its way.", "cell": [[15.143, 8.743, 0.0], [-15.143, 8.743, 0.0], [0.0, 0.0, 17.0]], "empty": ["W 3.37 1.94 0.00", "Se -3.37 3.89 1.64", "Se -3.37 3.89 -1.64", "W 0.00 1.94 0.00", "Se 1.68 0.97 1.64", "Se 1.68 0.97 -1.64", "W -1.68 4.86 0.00", "Se 0.00 3.89 1.64", "Se 0.00 3.89 -1.64", "W 1.68 4.86 0.00", "Se 3.37 3.89 1.64", "Se 3.37 3.89 -1.64", "W 0.00 -3.89 0.00", "W -1.68 -0.97 0.00", "Se 0.00 -1.94 1.64", "Se 0.00 -1.94 -1.64", "W 1.68 -0.97 0.00", "Se 3.37 -1.94 1.64", "Se 3.37 -1.94 -1.64", "Se -3.37 -1.94 1.64", "Se -3.37 -1.94 -1.64", "W -3.37 1.94 0.00", "Se -1.68 0.97 1.64", "Se -1.68 0.97 -1.64"], "landing_from_above": ["Co 0.04 1.96 2.59", "W 3.38 1.95 0.01", "Se -3.38 3.90 1.66", "Se -3.37 3.89 -1.64", "W 0.04 1.96 0.06", "Se 1.79 0.89 1.73", "Se 1.67 0.97 -1.60", "W -1.71 4.87 0.01", "Se -0.02 4.02 1.73", "Se -0.01 3.87 -1.60", "W 1.70 4.86 0.01", "Se 3.37 3.89 1.66", "Se 3.36 3.88 -1.64", "W 0.00 -3.89 0.00", "W -1.67 -1.00 0.01", "Se 0.00 -1.97 1.66", "Se 0.00 -1.95 -1.64", "W 1.68 -1.00 0.01", "Se 3.38 -1.97 1.64", "Se 3.36 -1.94 -1.65", "Se -3.37 -1.96 1.64", "Se -3.36 -1.94 -1.64", "W -3.39 1.97 0.01", "Se -1.78 0.91 1.72", "Se -1.66 0.99 -1.58"], "deepest_minimum": ["Co 0.00 0.00 0.76", "W 3.42 1.97 0.02", "Se -3.38 3.93 1.64", "Se -3.36 3.88 -1.65", "W 0.00 2.22 0.10", "Se 1.81 1.04 1.77", "Se 1.67 0.96 -1.48", "W -1.67 4.90 0.00", "Se 0.00 4.08 1.74", "Se 0.00 3.97 -1.69", "W 1.67 4.90 0.00", "Se 3.38 3.93 1.64", "Se 3.36 3.88 -1.65", "W 0.00 -3.94 0.02", "W -1.93 -1.11 0.10", "Se 0.00 -2.09 1.77", "Se 0.00 -1.93 -1.48", "W 1.93 -1.11 0.10", "Se 3.53 -2.04 1.74", "Se 3.44 -1.98 -1.69", "Se -3.53 -2.04 1.74", "Se -3.44 -1.98 -1.69", "W -3.42 1.97 0.02", "Se -1.81 1.05 1.77", "Se -1.67 0.96 -1.48"], "top_of_the_path": ["Co 0.00 1.20 1.78", "W 3.44 1.94 0.04", "Se -3.38 3.92 1.63", "Se -3.38 3.86 -1.65", "W 0.00 2.12 -0.16", "Se 2.16 0.80 1.96", "Se 1.72 0.95 -1.54", "W -1.69 4.88 -0.04", "Se 0.00 3.93 1.61", "Se 0.00 4.04 -1.78", "W 1.69 4.88 -0.04", "Se 3.38 3.92 1.63", "Se 3.38 3.86 -1.65", "W 0.00 -3.88 0.06", "W -1.75 -0.99 0.15", "Se 0.00 -1.97 1.75", "Se 0.00 -1.89 -1.50", "W 1.75 -0.99 0.15", "Se 3.47 -2.02 1.70", "Se 3.34 -1.93 -1.59", "Se -3.47 -2.02 1.70", "Se -3.34 -1.93 -1.59", "W -3.44 1.94 0.04", "Se -2.16 0.80 1.96", "Se -1.72 0.95 -1.54"]}, "run_times": ["relaxation with r²SCAN+rVV10 in our DFT code (3 atoms): 8 s on 8 vCPUs (AMD EPYC).", "starting structures, relaxed by the learned potential PET-MAD-S 1.6 (81 atoms): 60 s on 4 vCPUs (AMD EPYC).", "r²SCAN+rVV10 relaxations in our DFT code, with searches for lower electronic states, 8 runs (81 to 82 atoms): 211 to 2,678 s each on 16 vCPUs (AMD EPYC).", "a search for resting places and paths, by the learned potential PET-MAD-S 1.6 (82 atoms): 478 s on 8 vCPUs (AMD EPYC).", "r²SCAN+rVV10 climbing elastic band in our DFT code, with a search for lower electronic states at its top, 2 runs (82 atoms): 2,366 to 2,668 s each on 16 vCPUs (AMD EPYC).", "single points in our DFT code, with searches for lower electronic states, by r²SCAN+rVV10, rev-vdW-DF2, RPBE, 5 runs (1 to 82 atoms): 174 to 1,261 s each on 16 vCPUs (AMD EPYC).", "HSE06+rVV10 single point in our DFT code, started from r²SCAN+rVV10's, with searches for lower electronic states, 5 runs (1 to 82 atoms): 36 to 98 s each on one H200.", "single points in our DFT code, with searches for lower electronic states, by r²SCAN+rVV10 (81 atoms): 171 s on 16 vCPUs (AMD EPYC).", "r²SCAN+rVV10 relaxation of the solid metal in our DFT code (2 atoms): 12 s on 8 vCPUs (AMD EPYC)."]}